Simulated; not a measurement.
{"formula": "Rb2La2PaSe6", "space_group": "C2/m", "property": "band gap", "method": {"name": "HSE06, without phonons or spin–orbit coupling", "program": "dft", "known_error": "We have no test on such magnets, and in our tests on four magnetic dioxides of actinides HSE06 missed the measured gap by 0.3 eV on average."}, "notes": ["Spin–orbit coupling, which is left out, splits a partly filled f shell, and may change this gap markedly.", "Coordinates of k are in the reciprocal axes of the conventional cell.", "The remaining notes are on the crystal's structure and ground state.", "Few compounds of Pa have been made, so a missing competing phase is likelier than usual.", "A partly filled 5f shell has several states in r²SCAN, and a calculation can end in one that is up to 0.1 eV per atom above the lowest, with another gap and another ranking of the magnetic orders.", "r²SCAN puts the filled 5f levels of protactinium too high and the empty ones too low, so the real gap may be much wider than r²SCAN's.", "r²SCAN+rVV10 can choose the wrong magnetic order, or give one to a crystal that really has none."], "caution": "The crystal's structure or ground state is in some doubt; see the notes after the results.", "structure": {"cell": {"a": 7.568, "b": 13.003, "c": 8.374, "beta": 107.76}, "sites": [["Rb", "4g", 0, 0.1703, 0], ["La", "4h", 0, 0.3342, 0.5], ["Pa", "2c", 0, 0, 0.5], ["Se", "4i", 0.2496, 0, 0.3016], ["Se", "8j", 0.2265, 0.1604, 0.6982]], "relaxed_in": "r²SCAN+rVV10", "starting_structure": "a calculated one from the Alexandria database"}, "values": {"band_gap_eV": 2.2, "gap_type": "direct", "valence_top_at": "zone-boundary point k = (0, 1, 0)", "conduction_bottom_at": "zone-boundary point k = (0, 1, 0)", "least_direct_gap_eV": 2.2, "band_gap_with_spin_orbit_eV": null}, "ground_state": {"method": "r²SCAN+rVV10", "program": "dft", "energy_above_hull_meV_per_atom": 33, "band_gap_eV": 0.85, "band_gap_with_spin_orbit_eV": 0.7, "magnetic_order": "ferromagnetic", "kind_of_order_is_decided_in_this_method": false}, "notes_on_the_results": {"notes": ["Both edges belong to the majority spin.", "HSE06 with spin–orbit coupling isn't set up here for magnets. The change that the coupling makes in r²SCAN+rVV10 would leave a gap of 2.05 eV, but what it does to this partly filled shell there needn't hold in HSE06.", "The remaining notes are on the crystal's structure and ground state.", "The ground state's moments on protactinium are the spins alone, without the orbital moments that spin–orbit coupling brings. The real moments on protactinium, and their order, may be quite different, or they may vanish.", "The magnetic order is undecided, since the lowest states are too close to rank with confidence. The spins lie 7.5 Å or more apart and hardly couple, so they would be paramagnetic at all but the lowest temperatures."]}, "run_times": {"this_property": ["HSE06 single point with band energies, 2 runs (11 atoms, 3×3×3 k-mesh, bands at 5 k-points, spin-polarised): 3.4 to 8.7 min each on 16 vCPUs.", "PBEsol+U single point, 2 runs (11 atoms, 8 k-points, spin-polarised): 10 s to 3.4 min each on 4 vCPUs (Intel Xeon).", "PBEsol+U search for the lowest filling of the orbitals (11 atoms, 8 k-points, spin-polarised, light settings): 3.0 min on 4 vCPUs (Intel Xeon).", "Together these used 3.6 vCPU-hours."]}}